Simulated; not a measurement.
{"formula": "TlNpO2(CO3)", "space_group": "P6_3/mmc", "property": "refractive index and optical absorption", "method": {"name": "r²SCAN by independent particles, moved to HSE06's gap, without excitons, local fields, phonons or spin–orbit coupling", "program": "dft", "known_error": "We have no test on magnets, and in our tests on 54 other crystals with direct gaps over 1.2 eV, it missed the refractive index measured below the gap by 3% on average."}, "notes": ["Spin–orbit coupling, which is left out, splits a partly filled f shell, and may change the gap and this spectrum markedly.", "The onsets share the error of HSE06's gap. We have no test on such magnets, and in our tests on four magnetic dioxides of actinides HSE06 missed the measured gap by 0.3 eV on average.", "The remaining notes are on the crystal's structure and ground state.", "A partly filled 5f shell has several states in r²SCAN, and a calculation can end in one that is up to 0.1 eV per atom above the lowest, with another gap and another ranking of the magnetic orders.", "The ground state's moments on neptunium are the spins alone, without the orbital moments that spin–orbit coupling brings. The real moments on neptunium, and their order, may be quite different, or they may vanish.", "r²SCAN puts the filled 5f levels of neptunium too high and the empty ones too low, so the real gap may be much wider than r²SCAN's, as it was by 1.5 to 2 eV in our tests of three dioxides.", "r²SCAN can choose the wrong magnetic order, or give one to a crystal that really has none."], "caution": "Some of these results are doubtful; see the notes after them.", "structure": {"cell": {"a": 5.121, "c": 10.743}, "sites": [["Tl", "2a", 0, 0, 0], ["Np", "2c", "1/3", "2/3", 0.25], ["C", "2d", "1/3", "2/3", 0.75], ["O", "4f", "1/3", "2/3", 0.0805], ["O", "6h", 0.8114, 0.6228, 0.25]], "relaxed_in": "r²SCAN", "starting_structure": "a guess, made by putting other elements into another crystal's structure, and relaxing or resizing it with learned potentials"}, "values": {"refractive_index_at_long_wavelengths": 1.83, "electronic_permittivity": 3.34, "refractive_index_at_589_nm": 1.85, "refractive_index_at_589_nm_by_polarisation": {"across c": 1.8, "along c": 1.94}, "birefringence_at_long_wavelengths": 0.133, "birefringence_at_589_nm": 0.137, "abbe_number": 53, "onset_of_direct_absorption_at_1_per_μm_eV": 4.65, "onset_above_band_gap_eV": 0.62, "onset_of_direct_absorption_at_10_per_μm_eV": 7.09, "direct_absorption_at_589_nm_per_μm": 0, "efficiency_of_an_ideal_solar_cell_0.5_μm_thick_by_direct_absorption_percent": 0.0}, "ground_state": {"method": "r²SCAN", "program": "dft", "energy_above_hull_meV_per_atom": 0, "magnetic_order": "antiferromagnetic", "kind_of_order_is_decided_in_this_method": false}, "notes_on_the_results": {"notes": ["Every transition is moved up by 2.30 eV, which makes the least direct gap 4.10 eV, as in HSE06. The band gap in HSE06 is 4.04 eV, and without phonons nothing is absorbed between the two.", "The transition across r²SCAN's least direct gap is forbidden or nearly so: its Kane energy 2|p|²/m is under 0.01 eV. No transition at that point up to 3.0 eV higher has a mean Kane energy of 1 eV.", "Direct absorption that is under 1 per μm, but can still matter in a thick piece, begins at the least direct gap of 4.10 eV.", "Some polarisation reaches 1 per μm at 4.10 eV, but from 4.99 to 5.43 eV none does, and only at 6.31 eV do they all. By axis, it is first reached at 4.10 eV across c and 6.30 eV along c. In between, the strongest absorption falls back to 0.00 per μm, at 4.26 eV.", "Up to 11 eV, the mean ε₂, smoothed by 0.1 eV, has peaks of 1.3 at 7.3 eV, 7.6 at 9.0 eV and 5.6 at 10.2 eV.", "The shift exceeds the gap that it corrects, so the strength of the absorption near the edge is uncertain. Where that absorption is strong, the index is uncertain too, even at long wavelengths. In a magnet one shift for all transitions is crude, and those within an ion's own shell, which colour many such crystals, are missing. Its magnetic order, with its orbitals, has less symmetry than the given structure, and so adds to any difference between polarisations. Domains, or warmth, would average that part out. Local fields, which are strong in a molecule or a molecular ion, would lower the index most along its bonds, and can halve the birefringence, though they hardly changed a carbonate's. With Tl and Np, spin–orbit coupling could lower the edge by anything from almost nothing to about 1.2 eV, and no value from this spectrum is corrected for that. If p, d or f levels of Tl and Np form a band edge, spin–orbit coupling mixes them, which can brighten a weak or forbidden transition, though not one that parity forbids, and can shrink the spread between polarisations. r²SCAN misplaces the f levels of Np, so the transitions from or to them are unreliable.", "The order of its spins splits polarisations that the given structure makes alike, so the spread of the onsets is unsure, and the birefringence may owe something to that order.", "A weaker band lies below the main absorption, and the onset at 1 per μm may be either's.", "The remaining notes are on the crystal's structure and ground state.", "The magnetic order is undecided, since the lowest states are too close to rank with confidence.", "The gap depends on the order: in r²SCAN and on the same k-points, another state, with a net moment of 2.0 μB per formula unit, has a gap that is 0.12 eV narrower.", "In its magnetic order, a distortion strains the crystal by up to 0.4% and shifts atoms by up to 0.03 Å, which is averaged out in the structure that is given."]}, "run_times": {"this_property": ["HSE06 single point with band energies, 2 runs (32 atoms, 15 k-points, bands at 6 k-points, spin-polarised): 6.5 to 17 min each on 16 vCPUs.", "PBEsol+U single point, 2 runs (32 atoms, 9 k-points, spin-polarised): 31 s to 4.5 min each on 4 vCPUs (Intel Xeon).", "PBEsol+U search for the lowest filling of the orbitals (32 atoms, 9 k-points, spin-polarised, light settings): 3.8 min on 4 vCPUs (Intel Xeon).", "r²SCAN single point with independent-particle optics, 2 runs (32 atoms, 96 k-points, spin-polarised): 55 s (1 k-point for the optics, 95 empty bands) and 38 min (150 empty bands, k·p interpolation between the k-points) on 16 vCPUs.", "Together these used 17 vCPU-hours."]}}